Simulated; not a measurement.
{"material": "amorphous Al₁O₀.₃₃N₀.₇₈ on InGaP₂", "family": "amorphous insulators on silicon, germanium and other cubic channels", "design": {"channel": "InGaP2", "host": "Al", "guest": "Al", "share": 0.2, "nitrogen": 0.7}, "what": "one periodic stack of amorphous Al₁O₀.₃₃N₀.₇₈ and InGaP₂(001), with two interfaces", "formula": "Al84Ga24In24N72O30P40", "method": "A stack is periodic, with two abrupt interfaces on InGaP₂(001), and has no native oxide, interlayer, hydrogen or fixed charge. Both of the channel's faces end in Ga and In. The insulator has just enough extra anions to take the electrons of the faces' cut bonds. The channel is an unstrained, ordered cell of eight atoms, and not a random alloy. The insulator was melted and quenched between the faces by the learned potential PET-MAD, with every mass set to 25 u, under restraints that keep the channel whole, its back bonds free of anions, the anions apart and the film unpolarised. Then r²SCAN relaxed it for up to about eight steps at one k-point, with the channel's inner planes held, and lined up the two sides by the potentials at their atoms. The insulator's edges are medians over 6 cells of the glass alone, which PET-MAD quenched and r²SCAN relaxed. They are from PBE0 with 1/ε∞ of exact exchange, in one snapshot of PET-MAD's zero-point and 300 K vibrations. The channel's edges are HSE06's at r²SCAN's lattice, with the valence edge raised as spin–orbit coupling raises r²SCAN's. The code is our DFT code, but for the channel's lattice and spin–orbit shift and the glass's ε∞, which are VASP's.", "check_against_measurements": {"summary": "This method failed its check, against internal photoemission from one group on 12 channels and photoemission from seven groups on silicon. Between channels, a change in the insulator's conduction edge over the channel's valence edge was 0.68 eV off (root mean square), where 0.5 was allowed and predicting no change gives 0.70. A change of insulator was 0.69 eV off for electrons, against 0.64, and 0.87 for holes, against 0.92. Without silica, both were about twice as far off as predicting no change. Against internal photoemission, the conduction edges of insulators other than silica lay 0.5 eV too low on silicon, on average, and 0.5 eV too high on germanium. Barriers for holes were 0.7 eV too high on average, and Al₂O₃'s and HfO₂'s on silicon 0.9 to 2.3 eV too high. Nine of the alloy channels weren't compared, SiGe among them. The channel's gap, which the barrier for electrons subtracts, is unchecked, as are the density, the permittivity and the bonds.", "properties": {}}, "caveats": ["The potential feels no long-range field, and it sets where the ions near the interface end up, and so the interface's dipole. Melting eight pairs again in r²SCAN moved their mean barriers by up to 0.7 eV, and the standard errors leave that out.", "A stack has a gap if r²SCAN gives it over 0.3 eV at its one k-point. The others are averaged in, and the mean is unsound if they are the majority.", "By our own rule, a cell is partly crystallised if its cations' strongest Bragg peak is over half a perfect crystal's. Glassy ones have 0.15 to 0.4 of it, and some lie between.", "The hybrid's gaps of these glasses can miss those of real films by about 2 eV either way. Silica's is 9.9 eV against a measured 8.9 (Afanas'ev and Stesmans, 2000)."], "this_stack": {"electron_barrier_ev": 1.4, "hole_barrier_ev": 1.224, "r2scan_gap_at_one_k_point_ev": 0.018}, "mean_of_all_stacks": {"electron_barrier_ev": 1.311, "hole_barrier_ev": 1.311, "percent_with_a_gap": 90.0}, "partly_crystallised": false, "strongest_bragg_peak_of_the_cations": 0.255, "mean_atom_of_the_channel_faces": {"bonds_to_insulator_anions": 1.812, "bonds_to_insulator_cations": 0.25, "bonds_along_the_face": 0.125, "share_with_under_four_bonds": 0.062}, "largest_force_left_ev_angstrom": 0.105, "quench_ps": 13.8, "structure_from_learned_potential": {"lattice_angstrom": [[11.355, 0.0, 0.0], [0.0, 11.355, 0.0], [0.0, 0.0, 33.427]], "sites_fractional": [["Ga", 0.0097, 0.0353, 0.4229], ["In", 0.2995, 0.2863, 0.4383], ["Ga", 0.9723, 0.4663, 0.4403], ["In", 0.2728, 0.7902, 0.429], ["Ga", 0.5484, 0.0354, 0.4123], ["In", 0.7682, 0.2655, 0.4179], ["Ga", 0.5058, 0.5057, 0.4207], ["In", 0.734, 0.73, 0.4295], ["P", 0.1236, 0.3738, 0.3943], ["P", 0.3916, 0.1423, 0.3837], ["P", 0.1127, 0.8849, 0.3867], ["P", 0.3873, 0.6444, 0.3825], ["P", 0.6143, 0.3739, 0.3789], ["P", 0.8969, 0.1356, 0.3769], ["P", 0.6279, 0.8704, 0.3813], ["P", 0.8943, 0.6205, 0.3897], ["Ga", 0.0153, 0.261, 0.3398], ["In", 0.2546, 0.0067, 0.3414], ["Ga", 0.001, 0.7473, 0.3425], ["In", 0.2493, 0.5058, 0.3441], ["Ga", 0.5028, 0.2528, 0.3373], ["In", 0.7562, 0.0021, 0.3387], ["Ga", 0.504, 0.7526, 0.3386], ["In", 0.7561, 0.5079, 0.3417], ["P", 0.1144, 0.125, 0.2972], ["P", 0.3856, 0.375, 0.2972], ["P", 0.1144, 0.625, 0.2972], ["P", 0.3856, 0.875, 0.2972], ["P", 0.6144, 0.125, 0.2972], ["P", 0.8856, 0.375, 0.2972], ["P", 0.6144, 0.625, 0.2972], ["P", 0.8856, 0.875, 0.2972], ["Ga", 0.0, 0.0, 0.2548], ["In", 0.25, 0.25, 0.2548], ["Ga", 0.0, 0.5, 0.2548], ["In", 0.25, 0.75, 0.2548], ["Ga", 0.5, 0.0, 0.2548], ["In", 0.75, 0.25, 0.2548], ["Ga", 0.5, 0.5, 0.2548], ["In", 0.75, 0.75, 0.2548], ["P", 0.1144, 0.375, 0.2123], ["P", 0.3856, 0.125, 0.2123], ["P", 0.1144, 0.875, 0.2123], ["P", 0.3856, 0.625, 0.2123], ["P", 0.6144, 0.375, 0.2123], ["P", 0.8856, 0.125, 0.2123], ["P", 0.6144, 0.875, 0.2123], ["P", 0.8856, 0.625, 0.2123], ["Ga", 0.0, 0.25, 0.1698], ["In", 0.25, 0.0, 0.1698], ["Ga", 0.0, 0.75, 0.1698], ["In", 0.25, 0.5, 0.1698], ["Ga", 0.5, 0.25, 0.1698], ["In", 0.75, 0.0, 0.1698], ["Ga", 0.5, 0.75, 0.1698], ["In", 0.75, 0.5, 0.1698], ["P", 0.1144, 0.125, 0.1274], ["P", 0.3856, 0.375, 0.1274], ["P", 0.1144, 0.625, 0.1274], ["P", 0.3856, 0.875, 0.1274], ["P", 0.6144, 0.125, 0.1274], ["P", 0.8856, 0.375, 0.1274], ["P", 0.6144, 0.625, 0.1274], ["P", 0.8856, 0.875, 0.1274], ["Ga", 0.0018, 0.9937, 0.0842], ["In", 0.2506, 0.249, 0.0849], ["Ga", 0.0013, 0.504, 0.0833], ["In", 0.2442, 0.7514, 0.0793], ["Ga", 0.4969, 0.9986, 0.0875], ["In", 0.7643, 0.2428, 0.0847], ["Ga", 0.4948, 0.5045, 0.0873], ["In", 0.757, 0.7502, 0.0829], ["P", 0.1316, 0.389, 0.0429], ["P", 0.3805, 0.1133, 0.0432], ["P", 0.1081, 0.8836, 0.0352], ["P", 0.3858, 0.6149, 0.0392], ["P", 0.6218, 0.3829, 0.0512], ["P", 0.8923, 0.1094, 0.0405], ["P", 0.6163, 0.8871, 0.0464], ["P", 0.8952, 0.6291, 0.0376], ["Ga", 0.0211, 0.2505, 0.0082], ["In", 0.2264, 0.0304, 0.9911], ["Ga", 0.999, 0.757, 0.9833], ["In", 0.3068, 0.4453, 0.9918], ["Ga", 0.5233, 0.2389, 0.0144], ["In", 0.6879, 0.0641, 0.0048], ["Ga", 0.5032, 0.7638, 0.0053], ["In", 0.7074, 0.5448, 0.0081], ["O", 0.2138, 0.1926, 0.8055], ["Al", 0.4306, 0.923, 0.8083], ["Al", 0.0863, 0.048, 0.899], ["Al", 0.9716, 0.2167, 0.4972], ["Al", 0.7673, 0.3403, 0.5088], ["N", 0.0021, 0.5548, 0.4919], ["N", 0.499, 0.0514, 0.9023], ["Al", 0.9175, 0.9485, 0.6191], ["Al", 0.8271, 0.1874, 0.7999], ["Al", 0.6046, 0.7806, 0.6223], ["Al", 0.3289, 0.5234, 0.8982], ["Al", 0.9448, 0.9755, 0.8386], ["Al", 0.4598, 0.5144, 0.6396], ["Al", 0.3524, 0.1802, 0.7742], ["N", 0.4504, 0.3126, 0.9709], ["Al", 0.2917, 0.9076, 0.5642], ["Al", 0.8153, 0.822, 0.6923], ["N", 0.6758, 0.1824, 0.6706], ["Al", 0.9266, 0.2151, 0.8776], ["O", 0.8137, 0.483, 0.77], ["N", 0.1795, 0.6599, 0.6635], ["Al", 0.8806, 0.4419, 0.6716], ["Al", 0.5612, 0.9841, 0.5602], ["N", 0.3176, 0.1321, 0.6464], ["O", 0.883, 0.564, 0.8432], ["Al", 0.4618, 0.7707, 0.5448], ["Al", 0.4128, 0.2223, 0.613], ["Al", 0.3339, 0.0323, 0.8938], ["Al", 0.9216, 0.4781, 0.8839], ["O", 0.4636, 0.5349, 0.929], ["O", 0.4875, 0.3491, 0.6398], ["O", 0.9408, 0.8289, 0.8292], ["N", 0.2187, 0.4417, 0.9347], ["Al", 0.4628, 0.2015, 0.926], ["Al", 0.8222, 0.0668, 0.5581], ["N", 0.5632, 0.4006, 0.762], ["N", 0.6966, 0.0075, 0.5277], ["Al", 0.1361, 0.7248, 0.7746], ["Al", 0.5501, 0.4094, 0.9381], ["O", 0.5356, 0.7852, 0.7455], ["O", 0.0705, 0.2084, 0.9023], ["Al", 0.8473, 0.6015, 0.5138], ["Al", 0.6306, 0.4839, 0.5733], ["Al", 0.258, 0.5187, 0.8096], ["N", 0.6797, 0.7555, 0.6722], ["Al", 0.4172, 0.6998, 0.77], ["Al", 0.7468, 0.8463, 0.5364], ["Al", 0.2451, 0.5079, 0.6622], ["O", 0.1555, 0.203, 0.9758], ["Al", 0.869, 0.7543, 0.7902], ["Al", 0.2313, 0.667, 0.6031], ["Al", 0.7487, 0.5572, 0.8135], ["N", 0.8229, 0.8464, 0.7468], ["Al", 0.268, 0.232, 0.6886], ["N", 0.7976, 0.0613, 0.615], ["N", 0.7167, 0.4458, 0.6843], ["O", 0.2676, 0.9327, 0.6155], ["N", 0.3306, 0.011, 0.7725], ["O", 0.8851, 0.0393, 0.7943], ["N", 0.4903, 0.3911, 0.554], ["N", 0.6213, 0.679, 0.9761], ["Al", 0.7179, 0.598, 0.657], ["Al", 0.9759, 0.4954, 0.7588], ["O", 0.8761, 0.6753, 0.5586], ["Al", 0.6369, 0.0701, 0.6321], ["Al", 0.5788, 0.0896, 0.8451], ["Al", 0.6043, 0.264, 0.791], ["Al", 0.9901, 0.7877, 0.558], ["Al", 0.6009, 0.7852, 0.8416], ["O", 0.244, 0.4813, 0.5295], ["N", 0.9831, 0.4175, 0.7127], ["Al", 0.9512, 0.5789, 0.5933], ["O", 0.0693, 0.816, 0.5115], ["Al", 0.0445, 0.5904, 0.8288], ["Al", 0.0831, 0.4413, 0.5291], ["N", 0.3508, 0.1979, 0.496], ["N", 0.4254, 0.9409, 0.5359], ["Al", 0.3477, 0.5583, 0.4933], ["N", 0.8667, 0.2205, 0.5414], ["O", 0.51, 0.0196, 0.4662], ["N", 0.1325, 0.6984, 0.957], ["Al", 0.2581, 0.9136, 0.7343], ["Al", 0.0515, 0.3089, 0.681], ["Al", 0.6476, 0.3311, 0.6497], ["Al", 0.8411, 0.9481, 0.9279], ["N", 0.9919, 0.6523, 0.7758], ["Al", 0.2568, 0.7939, 0.9376], ["O", 0.482, 0.6403, 0.5136], ["Al", 0.4061, 0.2921, 0.8596], ["N", 0.3156, 0.2012, 0.8992], ["Al", 0.6289, 0.61, 0.4943], ["O", 0.0696, 0.5311, 0.8792], ["Al", 0.2309, 0.1999, 0.5339], ["N", 0.0922, 0.9469, 0.7355], ["Al", 0.6634, 0.8625, 0.7688], ["N", 0.5458, 0.3069, 0.8959], ["Al", 0.3356, 0.4251, 0.5696], ["O", 0.2919, 0.2718, 0.5782], ["N", 0.1899, 0.6727, 0.8244], ["O", 0.9389, 0.5086, 0.938], ["Al", 0.6851, 0.3324, 0.8673], ["N", 0.2104, 0.9675, 0.9288], ["O", 0.1191, 0.1743, 0.6967], ["Al", 0.9294, 0.9717, 0.7478], ["N", 0.4262, 0.8289, 0.9582], ["O", 0.6869, 0.1073, 0.4359], ["Al", 0.0954, 0.5577, 0.9317], ["Al", 0.8385, 0.3864, 0.9469], ["N", 0.315, 0.5221, 0.6117], ["N", 0.8347, 0.3417, 0.8944], ["Al", 0.5457, 0.9162, 0.9257], ["N", 0.2481, 0.6621, 0.4711], ["N", 0.4664, 0.1992, 0.8165], ["Al", 0.3812, 0.9721, 0.6493], ["O", 0.1072, 0.2878, 0.5146], ["N", 0.3484, 0.2833, 0.7323], ["N", 0.8804, 0.334, 0.4661], ["Al", 0.1937, 0.2748, 0.9273], ["N", 0.7529, 0.7316, 0.4952], ["Al", 0.107, 0.6782, 0.49], ["O", 0.8908, 0.2967, 0.9826], ["N", 0.1854, 0.045, 0.5514], ["Al", 0.0432, 0.0349, 0.6893], ["N", 0.9817, 0.4399, 0.5706], ["Al", 0.0256, 0.7092, 0.6498], ["O", 0.6942, 0.4364, 0.9561], ["N", 0.8812, 0.0703, 0.7035], ["O", 0.0942, 0.0175, 0.846], ["Al", 0.7135, 0.3965, 0.7388], ["N", 0.3885, 0.5472, 0.6902], ["Al", 0.3042, 0.7123, 0.6948], ["N", 0.7212, 0.4978, 0.5246], ["O", 0.2532, 0.9495, 0.4735], ["N", 0.7092, 0.3496, 0.596], ["N", 0.3266, 0.6919, 0.8998], ["N", 0.7129, 0.7189, 0.8072], ["Al", 0.3059, 0.762, 0.8501], ["N", 0.5946, 0.5896, 0.6173], ["N", 0.9237, 0.2962, 0.6438], ["N", 0.3149, 0.9392, 0.8495], ["N", 0.6252, 0.2501, 0.5062], ["Al", 0.1206, 0.9733, 0.5028], ["N", 0.6403, 0.4639, 0.8385], ["N", 0.413, 0.4299, 0.4635], ["N", 0.1063, 0.4512, 0.7984], ["N", 0.6102, 0.8188, 0.569], ["N", 0.5933, 0.9445, 0.8182], ["N", 0.943, 0.8447, 0.6606], ["Al", 0.5015, 0.4773, 0.8097], ["N", 0.4446, 0.7578, 0.8208], ["N", 0.6065, 0.7787, 0.8993], ["Al", 0.5414, 0.8707, 0.6981], ["Al", 0.3771, 0.0298, 0.4925], ["N", 0.7007, 0.1959, 0.8366], ["N", 0.8895, 0.5879, 0.6452], ["N", 0.3652, 0.8725, 0.6917], ["N", 0.3562, 0.4449, 0.8496], ["N", 0.271, 0.7509, 0.748], ["N", 0.6298, 0.584, 0.4422], ["Al", 0.84, 0.1614, 0.6569], ["N", 0.5408, 0.1335, 0.5902], ["Al", 0.8818, 0.3224, 0.5882], ["O", 0.6314, 0.9796, 0.7274], ["Al", 0.0943, 0.2941, 0.8074], ["N", 0.7327, 0.2306, 0.7564], ["Al", 0.6398, 0.0959, 0.4861], ["O", 0.05, 0.0418, 0.6338], ["Al", 0.7181, 0.1121, 0.7187], ["Al", 0.1885, 0.066, 0.6107], ["Al", 0.2198, 0.0324, 0.815], ["O", 0.1953, 0.3627, 0.6676], ["Al", 0.4827, 0.6928, 0.9256], ["N", 0.0714, 0.6969, 0.5942], ["Al", 0.4197, 0.4355, 0.7341], ["N", 0.8724, 0.8082, 0.9507], ["N", 0.5429, 0.9357, 0.643], ["Al", 0.6029, 0.2622, 0.5633], ["N", 0.9557, 0.2467, 0.8254], ["N", 0.8959, 0.9139, 0.5639], ["Al", 0.4738, 0.321, 0.5014], ["N", 0.0196, 0.0723, 0.476], ["N", 0.3197, 0.75, 0.5686], ["N", 0.9153, 0.0407, 0.8923], ["O", 0.6919, 0.9516, 0.947], ["Al", 0.7181, 0.7631, 0.9436], ["N", 0.386, 0.5418, 0.7766]]}, "structure_after_r2scan": {"lattice_angstrom": [[11.355, 0.0, 0.0], [0.0, 11.355, 0.0], [0.0, 0.0, 33.427]], "sites_fractional": [["Ga", 0.0014, 0.0286, 0.4214], ["In", 0.2882, 0.2779, 0.4367], ["Ga", 0.9627, 0.4591, 0.4399], ["In", 0.2624, 0.7827, 0.4282], ["Ga", 0.5397, 0.0305, 0.411], ["In", 0.7599, 0.2581, 0.4175], ["Ga", 0.4951, 0.4991, 0.4191], ["In", 0.7269, 0.7252, 0.4282], ["P", 0.1158, 0.3695, 0.3938], ["P", 0.3869, 0.1405, 0.3822], ["P", 0.1064, 0.88, 0.3855], ["P", 0.3817, 0.6423, 0.3815], ["P", 0.6093, 0.3702, 0.3785], ["P", 0.8917, 0.1337, 0.3758], ["P", 0.6218, 0.8668, 0.3805], ["P", 0.8901, 0.617, 0.3894], ["Ga", 0.0123, 0.2589, 0.3396], ["In", 0.2506, 0.0028, 0.3414], ["Ga", 0.9974, 0.7446, 0.342], ["In", 0.2444, 0.5016, 0.3442], ["Ga", 0.5001, 0.25, 0.3366], ["In", 0.7523, 0.9986, 0.3387], ["Ga", 0.5007, 0.7497, 0.338], ["In", 0.7527, 0.5046, 0.3418], ["P", 0.1144, 0.125, 0.2972], ["P", 0.3856, 0.375, 0.2972], ["P", 0.1144, 0.625, 0.2972], ["P", 0.3856, 0.875, 0.2972], ["P", 0.6144, 0.125, 0.2972], ["P", 0.8856, 0.375, 0.2972], ["P", 0.6144, 0.625, 0.2972], ["P", 0.8856, 0.875, 0.2972], ["Ga", 0.0, 0.0, 0.2548], ["In", 0.25, 0.25, 0.2548], ["Ga", 0.0, 0.5, 0.2548], ["In", 0.25, 0.75, 0.2548], ["Ga", 0.5, 0.0, 0.2548], ["In", 0.75, 0.25, 0.2548], ["Ga", 0.5, 0.5, 0.2548], ["In", 0.75, 0.75, 0.2548], ["P", 0.1144, 0.375, 0.2123], ["P", 0.3856, 0.125, 0.2123], ["P", 0.1144, 0.875, 0.2123], ["P", 0.3856, 0.625, 0.2123], ["P", 0.6144, 0.375, 0.2123], ["P", 0.8856, 0.125, 0.2123], ["P", 0.6144, 0.875, 0.2123], ["P", 0.8856, 0.625, 0.2123], ["Ga", 0.0, 0.25, 0.1698], ["In", 0.25, 0.0, 0.1698], ["Ga", 0.0, 0.75, 0.1698], ["In", 0.25, 0.5, 0.1698], ["Ga", 0.5, 0.25, 0.1698], ["In", 0.75, 0.0, 0.1698], ["Ga", 0.5, 0.75, 0.1698], ["In", 0.75, 0.5, 0.1698], ["P", 0.1144, 0.125, 0.1274], ["P", 0.3856, 0.375, 0.1274], ["P", 0.1144, 0.625, 0.1274], ["P", 0.3856, 0.875, 0.1274], ["P", 0.6144, 0.125, 0.1274], ["P", 0.8856, 0.375, 0.1274], ["P", 0.6144, 0.625, 0.1274], ["P", 0.8856, 0.875, 0.1274], ["Ga", 0.0028, 0.9914, 0.0841], ["In", 0.2495, 0.2494, 0.0846], ["Ga", 0.9986, 0.5049, 0.0829], ["In", 0.243, 0.751, 0.0794], ["Ga", 0.4947, 0.9996, 0.0873], ["In", 0.761, 0.2443, 0.0852], ["Ga", 0.4934, 0.5045, 0.0868], ["In", 0.7562, 0.7498, 0.0827], ["P", 0.1234, 0.384, 0.0418], ["P", 0.3738, 0.1071, 0.0419], ["P", 0.1023, 0.8768, 0.0344], ["P", 0.3796, 0.611, 0.0381], ["P", 0.6172, 0.3798, 0.05], ["P", 0.8881, 0.1091, 0.0416], ["P", 0.6079, 0.8808, 0.0458], ["P", 0.8866, 0.6256, 0.036], ["Ga", 0.014, 0.2437, 0.0064], ["In", 0.2167, 0.0225, 0.9892], ["Ga", 0.9863, 0.7484, 0.9816], ["In", 0.292, 0.4416, 0.991], ["Ga", 0.5114, 0.2377, 0.0146], ["In", 0.6892, 0.0538, 0.0052], ["Ga", 0.4921, 0.7608, 0.0035], ["In", 0.6963, 0.5433, 0.0061], ["O", 0.1974, 0.1844, 0.803], ["Al", 0.4148, 0.9141, 0.8069], ["Al", 0.0725, 0.0402, 0.8972], ["Al", 0.9579, 0.2074, 0.4966], ["Al", 0.7541, 0.3312, 0.5083], ["N", 0.9904, 0.547, 0.4908], ["N", 0.4868, 0.0448, 0.8995], ["Al", 0.9002, 0.9393, 0.6181], ["Al", 0.8107, 0.1779, 0.7982], ["Al", 0.5877, 0.7707, 0.6203], ["Al", 0.3178, 0.5166, 0.8975], ["Al", 0.9301, 0.9701, 0.8366], ["Al", 0.4436, 0.5048, 0.6382], ["Al", 0.3363, 0.1719, 0.7731], ["N", 0.441, 0.3027, 0.9692], ["Al", 0.277, 0.8966, 0.5623], ["Al", 0.7963, 0.8095, 0.6907], ["N", 0.6584, 0.1732, 0.6689], ["Al", 0.914, 0.2089, 0.8764], ["O", 0.7965, 0.4744, 0.768], ["N", 0.1639, 0.6512, 0.6611], ["Al", 0.8627, 0.433, 0.6704], ["Al", 0.5458, 0.9731, 0.5588], ["N", 0.3001, 0.1214, 0.6444], ["O", 0.8659, 0.5535, 0.8416], ["Al", 0.4461, 0.7606, 0.5427], ["Al", 0.3968, 0.2115, 0.6117], ["Al", 0.3209, 0.024, 0.8925], ["Al", 0.905, 0.4723, 0.8834], ["O", 0.4535, 0.5272, 0.927], ["O", 0.4714, 0.3389, 0.6374], ["O", 0.9249, 0.8237, 0.8271], ["N", 0.2069, 0.4343, 0.933], ["Al", 0.4511, 0.1935, 0.9246], ["Al", 0.8064, 0.057, 0.557], ["N", 0.5459, 0.3899, 0.7607], ["N", 0.6816, 0.9969, 0.5263], ["Al", 0.1214, 0.7117, 0.7741], ["Al", 0.5381, 0.4012, 0.9373], ["O", 0.5189, 0.7739, 0.7432], ["O", 0.0594, 0.2017, 0.8997], ["Al", 0.8344, 0.5919, 0.5127], ["Al", 0.6148, 0.4748, 0.5713], ["Al", 0.2411, 0.5096, 0.809], ["N", 0.6607, 0.7448, 0.6702], ["Al", 0.4004, 0.692, 0.7689], ["Al", 0.7329, 0.8362, 0.5354], ["Al", 0.2297, 0.4996, 0.6603], ["O", 0.146, 0.1949, 0.9739], ["Al", 0.8536, 0.7471, 0.7889], ["Al", 0.2158, 0.6576, 0.6013], ["Al", 0.7333, 0.5499, 0.8113], ["N", 0.8064, 0.836, 0.7447], ["Al", 0.2527, 0.2241, 0.6865], ["N", 0.7807, 0.0523, 0.6134], ["N", 0.6987, 0.4362, 0.6825], ["O", 0.2532, 0.9212, 0.6134], ["N", 0.3133, 0.0024, 0.7708], ["O", 0.8695, 0.0312, 0.7916], ["N", 0.4764, 0.3837, 0.5515], ["N", 0.6071, 0.6735, 0.9728], ["Al", 0.6997, 0.5877, 0.6552], ["Al", 0.9599, 0.4865, 0.7578], ["O", 0.8594, 0.6672, 0.5573], ["Al", 0.62, 0.0604, 0.6307], ["Al", 0.5619, 0.0795, 0.8439], ["Al", 0.5888, 0.2541, 0.7903], ["Al", 0.9743, 0.7787, 0.5569], ["Al", 0.5856, 0.7785, 0.8399], ["O", 0.2306, 0.4712, 0.5273], ["N", 0.9669, 0.4119, 0.7108], ["Al", 0.9334, 0.5688, 0.5916], ["O", 0.0564, 0.8077, 0.5107], ["Al", 0.0279, 0.5807, 0.828], ["Al", 0.0687, 0.4319, 0.528], ["N", 0.3367, 0.1897, 0.4941], ["N", 0.4107, 0.9299, 0.5337], ["Al", 0.3346, 0.5487, 0.4914], ["N", 0.8514, 0.2103, 0.54], ["O", 0.4965, 0.0142, 0.4642], ["N", 0.1195, 0.6906, 0.9546], ["Al", 0.2412, 0.9045, 0.7328], ["Al", 0.0354, 0.3033, 0.6797], ["Al", 0.6312, 0.3216, 0.648], ["Al", 0.828, 0.943, 0.9261], ["N", 0.9761, 0.6437, 0.7746], ["Al", 0.2446, 0.7864, 0.9366], ["O", 0.4681, 0.6327, 0.5105], ["Al", 0.3923, 0.2834, 0.8588], ["N", 0.3038, 0.1933, 0.8976], ["Al", 0.6168, 0.6035, 0.4927], ["O", 0.053, 0.5225, 0.878], ["Al", 0.2173, 0.1916, 0.5325], ["N", 0.0748, 0.9391, 0.7315], ["Al", 0.6465, 0.8515, 0.767], ["N", 0.5319, 0.3007, 0.8941], ["Al", 0.3222, 0.4162, 0.5679], ["O", 0.2797, 0.263, 0.5763], ["N", 0.1752, 0.6622, 0.8235], ["O", 0.9238, 0.5014, 0.9371], ["Al", 0.6708, 0.3217, 0.8656], ["N", 0.1969, 0.9598, 0.9267], ["O", 0.104, 0.1699, 0.6957], ["Al", 0.9123, 0.9616, 0.7454], ["N", 0.4138, 0.825, 0.9562], ["O", 0.6771, 0.1004, 0.4349], ["Al", 0.0814, 0.5487, 0.9305], ["Al", 0.8253, 0.377, 0.9458], ["N", 0.2999, 0.5134, 0.6097], ["N", 0.8193, 0.3349, 0.8924], ["Al", 0.5343, 0.9116, 0.9246], ["N", 0.2342, 0.6497, 0.4678], ["N", 0.4501, 0.1917, 0.8148], ["Al", 0.3652, 0.9613, 0.6478], ["O", 0.0931, 0.2789, 0.5133], ["N", 0.3359, 0.2742, 0.7302], ["N", 0.8689, 0.3267, 0.4653], ["Al", 0.1818, 0.2666, 0.9259], ["N", 0.7413, 0.7232, 0.4933], ["Al", 0.0981, 0.6692, 0.4906], ["O", 0.8871, 0.2798, 0.9771], ["N", 0.1718, 0.0364, 0.5501], ["Al", 0.0278, 0.0339, 0.6884], ["N", 0.9621, 0.4306, 0.5679], ["Al", 0.0084, 0.697, 0.6479], ["O", 0.682, 0.4282, 0.9551], ["N", 0.865, 0.0619, 0.7013], ["O", 0.0799, 0.0095, 0.844], ["Al", 0.6977, 0.3864, 0.7373], ["N", 0.3721, 0.5386, 0.6884], ["Al", 0.2869, 0.7029, 0.6935], ["N", 0.7063, 0.4895, 0.5223], ["O", 0.2388, 0.9427, 0.4717], ["N", 0.693, 0.3401, 0.5939], ["N", 0.3163, 0.6843, 0.8988], ["N", 0.6965, 0.7103, 0.8049], ["Al", 0.292, 0.753, 0.8493], ["N", 0.5773, 0.5801, 0.6151], ["N", 0.9075, 0.2874, 0.6423], ["N", 0.3011, 0.9311, 0.8479], ["N", 0.6117, 0.2416, 0.5046], ["Al", 0.1069, 0.9645, 0.502], ["N", 0.623, 0.4517, 0.834], ["N", 0.4017, 0.4214, 0.4611], ["N", 0.0907, 0.4419, 0.7965], ["N", 0.5945, 0.8077, 0.5669], ["N", 0.5776, 0.9364, 0.8154], ["N", 0.9203, 0.8292, 0.6574], ["Al", 0.4777, 0.4683, 0.8098], ["N", 0.4294, 0.749, 0.8192], ["N", 0.5945, 0.7745, 0.8974], ["Al", 0.5254, 0.8584, 0.6962], ["Al", 0.3636, 0.0213, 0.4908], ["N", 0.6836, 0.1865, 0.8343], ["N", 0.8706, 0.5768, 0.6429], ["N", 0.3492, 0.8623, 0.6899], ["N", 0.3432, 0.4373, 0.8482], ["N", 0.2527, 0.742, 0.7463], ["N", 0.6177, 0.5815, 0.4399], ["Al", 0.8223, 0.1527, 0.6555], ["N", 0.524, 0.1237, 0.5882], ["Al", 0.8651, 0.3129, 0.5871], ["O", 0.6163, 0.9681, 0.7245], ["Al", 0.0781, 0.2854, 0.8068], ["N", 0.7157, 0.2223, 0.7544], ["Al", 0.6269, 0.0873, 0.4851], ["O", 0.0347, 0.03, 0.6329], ["Al", 0.7007, 0.1025, 0.7172], ["Al", 0.1728, 0.0536, 0.6094], ["Al", 0.2064, 0.0248, 0.8143], ["O", 0.18, 0.3542, 0.6652], ["Al", 0.4727, 0.686, 0.9253], ["N", 0.0555, 0.6844, 0.5919], ["Al", 0.4024, 0.4292, 0.7328], ["N", 0.8601, 0.802, 0.9479], ["N", 0.5264, 0.9251, 0.6405], ["Al", 0.5867, 0.2527, 0.5618], ["N", 0.9388, 0.2378, 0.8235], ["N", 0.8812, 0.9057, 0.5623], ["Al", 0.4607, 0.3129, 0.4998], ["N", 0.0067, 0.0641, 0.4746], ["N", 0.3012, 0.7383, 0.5647], ["N", 0.9013, 0.0352, 0.8901], ["O", 0.6803, 0.9517, 0.9454], ["Al", 0.7066, 0.755, 0.9409], ["N", 0.3682, 0.5334, 0.7748]]}, "definitions": "The barrier for holes is the channel's valence edge less the insulator's, and that for electrons is the insulator's conduction edge less the channel's. By our own rule, the glass's valence edge passes over one filled level for every 20 anions, which in oxides usually puts it 0.2 to 0.7 eV under the highest, and with nitrogen can put it further. Its conduction edge passes over up to as many empty levels that are spread over fewer than ten atoms.", "run_times": ["r²SCAN and HSE06 on the channel's crystal in our DFT code (8 atoms): 85 s on 16 vCPUs (Intel Xeon).", "melt, quench and vibrations of the glass with PET-MAD, 6 runs (135 atoms): 2,981 to 3,969 s each on 4 vCPUs (AMD EPYC).", "r²SCAN relaxation of the glass in our DFT code, 6 runs (135 atoms): 101 to 313 s each on 16 vCPUs (AMD EPYC, Intel Xeon).", "levels of the glass in our DFT code, once with HSE06 and twice with dielectric-dependent PBE0, 6 runs (135 atoms): 125 to 267 s each on 16 vCPUs (AMD EPYC).", "melt and quench of the insulator on the channel with PET-MAD, 10 runs (274 atoms): 1,048 to 1,700 s each on 16 vCPUs (AMD EPYC, Intel Xeon).", "r²SCAN relaxation of the stack in our DFT code, 10 runs (274 atoms): 141 to 676 s each on 16 vCPUs (AMD EPYC, Intel Xeon)."]}